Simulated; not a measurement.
{"formula": "Cu2Hg2SF6", "space_group": "Fd-3m", "property": "magnetic moments under pressure", "method": {"name": "r²SCAN, from cells of slightly less and more volume with the shape and atoms relaxed, at 0 K", "program": "dft", "known_error": "In our tests of r²SCAN on three strongly magnetic metals, the net moment's fall with pressure was within 12% of the measured one in two of them, but three times too small in YFe₂, and in 29 crystals whose d ln m/d ln V was 1 or more, another meta-GGA found no magnetic order in half, and typically differed by a factor of two in the rest."}, "notes": ["The values leave out spin–orbit coupling.", "The remaining notes are on the crystal's structure and ground state.", "Without a U, r²SCAN can turn an insulating oxide or halide with moments into a metal.", "r²SCAN can give a metal moments that are too large, or that the real one lacks, and can choose the wrong order."], "caution": "Some of these results are doubtful; see the notes after them.", "structure": {"origin_choice": 2, "cell": {"a": 10.74}, "sites": [["Cu", "16c", 0, 0, 0], ["Hg", "16d", 0.5, 0.5, 0.5], ["S", "8b", 0.375, 0.375, 0.375], ["F", "48f", 0.3174, 0.125, 0.125]], "relaxed_in": "r²SCAN", "starting_structure": "a measured one from the Crystallography Open Database"}, "values": {"log_moment_slope_with_log_volume": 0.04, "hydrostatic_bulk_modulus_GPa": 103}, "ground_state": {"method": "r²SCAN", "program": "dft", "energy_above_hull_meV_per_atom": 7, "magnetic_order": "ferromagnetic", "kind_of_order_is_decided_in_this_method": false}, "notes_on_the_results": {"notes": ["With 2% less and more volume (steps of 0.02 in ln V), and the shape and atoms relaxed, in the same magnetic order, the pressure changes by +2.17 and −1.96 GPa, which is a bulk modulus of 103 GPa.", "The integral of the spin density's size, which is 0.19 μB per atom, changes by −0.08% when squeezed and by +0.09% when stretched, so d ln m/d ln V is 0.04. The net moment doesn't change.", "Its elastic constants didn't settle whether the structure is mechanically stable, and these results are for it with its symmetry kept.", "The remaining notes are on the crystal's structure and ground state.", "The magnetic order is undecided, since the lowest states are too close to rank with confidence.", "The Cu ions lie on a symmetry axis and, by a rough count from the net moment, may have their d level partly filled, and no run started from a Jahn–Teller distortion that alternates from ion to ion. So r²SCAN could have missed a gap that needs such a distortion, or an order of the orbitals or charges."]}, "run_times": {"this_property": ["r²SCAN relaxation in a fixed cell, 3 runs (22 atoms, 7×7×7 k-mesh, spin-polarised): from 16 s (1 step) to 22 s (3 steps) on 16 vCPUs (AMD EPYC), summing to 59 s."]}}